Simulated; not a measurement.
{"formula": "LaNiPO", "space_group": "P4/nmm", "property": "orbital make-up of the electronic states", "method": {"name": "r²SCAN, with Löwdin's projections of the states", "program": "our DFT code", "known_error": "In our tests on 61 crystals, our DFT code and VASP agreed within 0.05 eV on a centre and 1 point on a share nine times in ten, but another choice of orbitals often changes a share by 10 to 60% of itself, and typically moves a centre by 0.1 eV, or by 0.3 for an early metal's d and 0.7 for a metal's p."}, "notes": ["Our DFT code projects the states on free atoms' orbitals, made orthogonal by Löwdin's method, and our own script averages over energy, so counts and shares are approximate.", "A shell's centre is the mean energy of the middle 80% of its filled states, over all its element's atoms, and its marks are the means around their 10% and 90% points. Its count includes its share of the bonds, so a formally empty shell has one too.", "What a shell has below the lowest energy that is counted, as in the 2s bands of N, O and F, is left out, so its count can be short.", "Energies are from the Fermi level, and states are counted down to −12 eV. A shell may have gaps between its marks, so its centre is a mean and needn't be a level. Weight in a distant band can pull a mark far out, and the centre too.", "Densities of states are of both spins, and are converged to about 5%, except beside narrow peaks and in dips. Those at the Fermi level are averaged over about 0.1 eV, so beside a steep edge they take in its tail.", "The rest of the states lies in shells that aren't named, such as most elements' outer s, or in no orbital, as between the atoms. Most metals' empty p shells aren't projected on, so their neighbours' counts and shares take in part of that weight.", "The d shell of La is wide enough to take in part of the neighbours' states, so its weight in the filled states and at the Fermi level can be too high.", "The f shell of La is empty in the free atom, so its count is mixed in from other states, and its weight in the filled states and at the Fermi level depends much on the projection."], "values": {"filled_shells": {"La 5d": {"electrons_per_atom": 1.4, "centre_eV": -4.14, "lower_mark_eV": -6.3, "upper_mark_eV": -1.5}, "La 4f": {"electrons_per_atom": 0.2, "centre_eV": -3.29, "lower_mark_eV": -4.6, "upper_mark_eV": -0.9}, "Ni 3d": {"electrons_per_atom": 8.8, "centre_eV": -2.54, "lower_mark_eV": -4.5, "upper_mark_eV": -1.0}, "P 3p": {"electrons_per_atom": 3.8, "centre_eV": -4.04, "lower_mark_eV": -5.9, "upper_mark_eV": -1.0}, "O 2p": {"electrons_per_atom": 4.6, "centre_eV": -3.93, "lower_mark_eV": -4.8, "upper_mark_eV": -3.0}}, "states_at_the_fermi_level_per_eV_per_atom": 0.33, "mean_states_per_eV_per_atom_in_ranges_from_the_fermi_level": {"−1.5 to 0 eV": 0.42, "−0.3 to 0 eV": 0.32, "0 to 0.3 eV": 0.37, "0 to 1.5 eV": 0.32}, "shares_at_the_fermi_level_percent": {"Ni 3d": 42, "P 3p": 35, "La 5d": 10, "La 4f": 3, "O 2p": 2, "the rest": 7}, "states_at_the_fermi_level_per_eV_per_atom_of_its_element": {"La 5d": 0.13, "La 4f": 0.047, "Ni 3d": 0.56, "P 3p": 0.47, "O 2p": 0.032}}, "structure": {"origin_choice": 2, "cell": {"a": 4.014, "c": 8.228}, "sites": [["La", "2c", 0.25, 0.25, 0.3482], ["Ni", "2a", 0.75, 0.25, 0], ["P", "2c", 0.25, 0.25, 0.8783], ["O", "2b", 0.75, 0.25, 0.5]], "relaxed_in": "r²SCAN", "starting_structure": "a calculated one from the Materials Project"}, "ground_state": {"method": "r²SCAN", "program": "our DFT code", "energy_above_hull_meV_per_atom": 0, "magnetic_order": "none"}, "notes_on_the_results": {"notes": ["Within 1.5 eV of the Fermi level the density of states, per eV and atom and averaged over about 0.1 eV, is highest (0.83) at −1.05 eV. It stays above half of that from −1.23 to −0.83 eV. Within 1.5 eV of the Fermi level it is lowest (0.19) at the upper end of that range."]}, "run_times": {"this_property": ["Our DFT code, r²SCAN single point with density of states (8 atoms, 405 k-points, 2,048-point k-mesh for the density of states): 32 s on 4 vCPUs (AMD EPYC)."]}}